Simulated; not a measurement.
{"formula": "MoTe2", "space_group": "P6_3/mmc", "property": "a dopant's or impurity's charge states, levels and formation energy", "of": {"defect": "C on Te's site"}, "series": ["Guests on Te's site in MoTe2 (P6_3/mmc)", "C on Te's site in different crystals"], "results": {"r²SCAN+rVV10": {"method": {"name": "r²SCAN+rVV10 supercell at one k-point, searched from several starting structures in PBEsol, corrected for its size, and set against HSE06's band edges, with the energies of the states that are stable or nearly so from a larger supercell of 114 atoms at four k-points", "program": "VASP 6.6.1 for the supercells and the alignment of the band edges, and our DFT code for the host's permittivities, gap in HSE06 and competing phases, with our own scripts for the search, the relaxations and the size correction", "known_error": "As it's run here, against 16 measured levels of s and p elements on a site (12 in Si or Ge), this method was 0.09 eV off on average, or 7% of the gap (34% at worst), where guessing mid-gap is 31% off. That passed our mark. It gave no value for 2 more. The tests of the method as it's run here weren't blind: the calculation, and our rules for which values count, were refined after results on those cases had been seen, though nothing was fitted to them. Formation energies were checked only for 8 interstitial 3d metals in Si, and were 0.43 eV (16%) from measured ones on average, and mostly too low.", "formation_energies": "They are VASP's, all raised by 0.05 eV, which is our DFT code's difference from it on single points at a charge of 0, each with its own elements. That is because VASP's PAW files here are lighter."}, "values": {"host_band_gap_in_HSE06_eV": 1.19, "stable_charges": [0, -1], "further_charges_may_be_stable": true, "transition_levels": [{"charges": "0/-1", "above_valence_band_eV": 0.95, "below_conduction_band_eV": 0.23}], "formation_energy_with_fermi_level_at_valence_band_top_eV": {"0": 2.34, "-1": 3.3}, "formation_energy_with_fermi_level_in_mid_gap_eV": 2.34, "growth_for_these_energies": {"favours_the_defect": "most", "chemical_potentials_from_elements_at_0_K_eV": {"C": 0.0, "Te": -0.27}, "in_equilibrium_with": ["elemental C", "solid MoC from the Materials Project"]}, "unpaired_electrons": {"0": 0, "-1": 1}}, "bader_charges": {"method": "Bader's partition of r²SCAN+rVV10's density in our DFT code, on VASP's structures and spins, in units of e. They are usually much smaller than formal charges.", "by_the_cell's_charge": {"0": {"guest": -1.05, "atom_that_it_replaces": -0.34, "nearest_neighbours": [{"element": "Mo", "count": 3, "mean_charge": 0.9, "in_the_perfect_crystal": 0.68}]}, "−1": {"guest": -1.08, "atom_that_it_replaces": -0.34, "nearest_neighbours": [{"element": "Mo", "count": 3, "mean_charge": 0.9, "in_the_perfect_crystal": 0.68}]}}}, "second_code": {"method": "Our DFT code repeated the stable states in r²SCAN+rVV10 as single points on VASP's structures and spins, with its own PAW files and its own energies of the elements. It then searched each for a lower electronic state, with the spin free and the atoms held. The structures, the band edges, any change in a larger supercell and any hydrogen-like estimate are taken from the first calculation, so those aren't checked.", "levels_above_valence_band": {"(0/−1)": {"VASP_eV": 0.95, "dft_eV": 0.95, "difference_as_percent_of_the_gap": -0.3}}, "formation_energy_from_the_elements_in_mid_gap": {"VASP_eV": 2.56, "dft_eV": 2.61, "difference_as_percent": 2.0}, "search_by_charge": {"0": "It found no state more than 0.05 eV lower.", "−1": "It found no state more than 0.05 eV lower."}}}, "HSE06": {"method": {"name": "HSE06 supercell at one k-point, with the atoms relaxed from where r²SCAN+rVV10 left them after a search in PBEsol, and corrected for its size, with r²SCAN+rVV10's changes of energy in a larger supercell of 114 atoms at four k-points", "program": "Our DFT code, after the semilocal runs in VASP 6.6.1, with our own scripts for the search, the relaxations and the size correction", "known_error": "As it's run here, against 18 measured levels of s and p elements on a site (13 in Si or Ge), this method was 0.08 eV off on average, or 9% of the gap (36% at worst), and mostly too high, where guessing mid-gap is 32% off. That passed our mark. The tests of the method as it's run here weren't blind: the calculation, and our rules for which values count, were refined after results on those cases had been seen, though nothing was fitted to them."}, "values": {"host_band_gap_eV": 1.21, "stable_charges": [0, -1], "further_charges_may_be_stable": true, "transition_levels": [{"charges": "0/-1", "above_valence_band_eV": 0.75, "below_conduction_band_eV": 0.46, "doubt": "One of its states may have a widely spread carrier, so it is less sure"}]}}, "DD-RSH-CAM": {"method": {"name": "DD-RSH-CAM supercell at one k-point, with the atoms relaxed from where r²SCAN+rVV10 left them after a search in PBEsol, and corrected for its size, with r²SCAN+rVV10's changes of energy in a larger supercell of 114 atoms at four k-points", "program": "Our DFT code, after the semilocal runs in VASP 6.6.1, with our own scripts for the search, the relaxations and the size correction", "known_error": "As it's run here, against 16 measured levels of s and p elements on a site (13 in Si or Ge), this method was 0.10 eV off on average, or 10% of the gap (42% at worst), and mostly too high, where guessing mid-gap is 31% off. That passed our mark. It gave no value for 2 more. The tests of the method as it's run here weren't blind: the calculation, and our rules for which values count, were refined after results on those cases had been seen, though nothing was fitted to them."}, "values": {"host_band_gap_eV": 1.14, "stable_charges": [0, -1], "further_charges_may_be_stable": true, "transition_levels": [{"charges": "0/-1", "above_valence_band_eV": 0.73, "below_conduction_band_eV": 0.41, "doubt": "One of its states may have a widely spread carrier, so it is less sure"}]}}}, "agreement": "The functionals r²SCAN+rVV10, HSE06 and DD-RSH-CAM agree that this defect can turn negative (an acceptor level), and that it is stable at a charge of 0 and −1. A level counts here however deep it is, and needn't dope the crystal. Further charges may be stable in each. The one level that can be compared is (0/−1): r²SCAN+rVV10, HSE06 and DD-RSH-CAM put it 80%, 62% and 64% of the way up their gaps, and differ by 18% of the gap. These results aren't independent: the hybrids start from r²SCAN+rVV10's structures and spins, or from each other's, and try no other charge, and r²SCAN+rVV10 takes HSE06's band edges.", "formation_energy_from_the_elements_in_mid_gap": {"about": "The guest comes from its element at 0 K, and any atom that it replaces returns to its own, so no compound limits their chemical potentials. The Fermi level is in the middle of HSE06's gap, and each method has its own lowest charge there. The elements have r²SCAN's structures and magnetic orders in each method, but for weak moments and moves worth under 0.05 eV, and any change that r²SCAN found in a larger supercell is added in each. Unless it's noted otherwise, the r²SCAN and rev-vdW-DF2 values are VASP's, shifted by our DFT code's difference from it on single points in r²SCAN. The HSE06 value comes from the same code and supercells as its levels, with no dispersion forces. The rev-vdW-DF2 value comes from single points in VASP on r²SCAN's structures and spins, at each charge within 0.5 eV of the lowest in r²SCAN. HSE06's and rev-vdW-DF2's formation energies haven't been checked against measurements.", "r²SCAN+rVV10": {"program": "VASP, shifted towards our DFT code", "charge": 0, "energy_eV": 2.61}, "HSE06": {"program": "our DFT code", "charge": 0, "energy_eV": 2.76, "by_charge_with_fermi_level_at_valence_band_top_eV": {"0": 2.76, "−1": 3.51}}, "rev-vdW-DF2": {"program": "VASP, shifted towards our DFT code", "charge": 0, "energy_eV": 2.55}, "agreement": {"on_the_sign": "they agree", "spread_eV": 0.21, "spread_as_percent_of_the_mean_size": 8}}, "explaining_quantities": {"about": "These are for the first supercell, and the charges that came out stable, except those whose energy is only an estimate. Each functional relaxes from the last one's structure, and stops once it's predicted to gain under 8 meV more (16 in r²SCAN, after its first step), so distances may be a few hundredths of an Å off its own minimum, or still the last one's. One k-point can split bonds that should be equal, by as much as 6% for a soft centre in a narrow gap, and so a splitting of that size doesn't show a real distortion. A guest's move off its site may be false too. Orbitals are Kohn–Sham ones at the supercell's one k-point, which misses the band edges, and count from that functional's own valence-band top with no correction for the cell's charge, so they aren't transition levels. The nearest atoms needn't all be bonded.", "host_band_edges_on_r²SCAN+rVV10's_structure_with_the_mean_potentials_aligned": {"r²SCAN+rVV10": {"valence_band_top_eV": 0.0, "conduction_band_bottom_eV": 0.86}, "HSE06": {"valence_band_top_eV": -0.25, "conduction_band_bottom_eV": 0.94}}, "host_static_permittivity_in_r²SCAN_principal_values": [8.9, 20.4, 20.4], "r²SCAN+rVV10": {"moments_and_shares": "within VASP's atomic spheres", "nearest_atoms_of_the_replaced_atom_Å": {"Mo": [2.72, 2.72, 2.72]}, "by_charge": {"0": {"no_atom_moved_in_this_functional": true, "nearest_atoms_Å": {"Mo": [2.01, 2.04, 2.04]}, "guest_off_its_site_Å": 1.09, "largest_move_of_a_host_atom_Å": 0.21, "the_cell's_moment_μB": 0, "highest_filled_orbital": {"eV": -0.15, "percent_on_the_guest": 2}, "lowest_empty_orbital": {"eV": 0.7, "percent_on_the_guest": 8}}, "-1": {"no_atom_moved_in_this_functional": true, "nearest_atoms_Å": {"Mo": [2.0, 2.02, 2.03]}, "guest_off_its_site_Å": 0.99, "largest_move_of_a_host_atom_Å": 0.26, "the_cell's_moment_μB": 1, "moment_on_the_guest_μB": 0.12, "highest_filled_orbital": {"eV": 0.57, "percent_on_the_guest": 7}, "lowest_empty_orbital": {"eV": 0.95, "percent_on_the_guest": 6}}}}, "HSE06": {"moments_and_shares": "Hirshfeld's and Voronoi's, in our DFT code", "nearest_atoms_of_the_replaced_atom_Å": {"Mo": [2.7, 2.71, 2.71]}, "by_charge": {"0": {"no_atom_moved_in_this_functional": true, "nearest_atoms_Å": {"Mo": [2.0, 2.03, 2.03]}, "guest_off_its_site_Å": 1.09, "largest_move_of_a_host_atom_Å": 0.21, "the_cell's_moment_μB": 0, "highest_filled_orbital": {"eV": -0.17, "percent_on_the_guest": 2}, "lowest_empty_orbital": {"eV": 1.04, "percent_on_the_guest": 12}}, "-1": {"nearest_atoms_Å": {"Mo": [1.99, 2.01, 2.02]}, "guest_off_its_site_Å": 0.98, "largest_move_of_a_host_atom_Å": 0.27, "the_cell's_moment_μB": 1, "moment_on_the_guest_μB": 0.17, "highest_filled_orbital": {"eV": 0.53, "percent_on_the_guest": 10}, "lowest_empty_orbital": {"eV": 1.36, "percent_on_the_guest": 8}}}}, "DD-RSH-CAM": {"moments_and_shares": "Hirshfeld's and Voronoi's, in our DFT code", "nearest_atoms_of_the_replaced_atom_Å": {"Mo": [2.7, 2.71, 2.71]}, "by_charge": {"0": {"no_atom_moved_in_this_functional": true, "nearest_atoms_Å": {"Mo": [2.0, 2.03, 2.03]}, "guest_off_its_site_Å": 1.09, "largest_move_of_a_host_atom_Å": 0.21, "the_cell's_moment_μB": 0, "highest_filled_orbital": {"eV": -0.15, "percent_on_the_guest": 2}, "lowest_empty_orbital": {"eV": 1.02, "percent_on_the_guest": 11}}, "-1": {"nearest_atoms_Å": {"Mo": [1.99, 2.01, 2.02]}, "guest_off_its_site_Å": 0.99, "largest_move_of_a_host_atom_Å": 0.27, "the_cell's_moment_μB": 1, "moment_on_the_guest_μB": 0.16, "highest_filled_orbital": {"eV": 0.5, "percent_on_the_guest": 10}, "lowest_empty_orbital": {"eV": 1.31, "percent_on_the_guest": 8}}}}}, "structure": {"host": {"relaxed_in": "r²SCAN+rVV10", "relaxed_by": "our DFT code", "cell": {"a": 3.542, "c": 14.181}, "sites": [["Mo", "2c", "1/3", "2/3", 0.25], ["Te", "4f", "1/3", "2/3", 0.6235]], "starting_structure": "a measured one from the Crystallography Open Database"}, "defect_in_r²SCAN+rVV10": {"supercell_vectors_Å": [[10.627, 0.0, 0.0], [5.313, 9.203, 0.0], [0.0, 0.0, 14.181]], "the_16_nearest_atoms_from_the_guest_by_charge_Å": {"0": [["Mo", -1.63, -0.93, 0.71], ["Mo", 1.66, -0.94, 0.72], ["Mo", 0.01, 1.91, 0.72], ["Te", 0.01, 0.01, 2.72], ["Te", -1.72, -3.0, -1.1], ["Te", -3.46, 0.01, -1.1], ["Te", 1.75, -2.99, -1.11], ["Te", 3.48, 0.0, -1.1], ["Te", -1.72, 3.02, -1.11], ["Te", 1.74, 3.02, -1.1], ["Mo", 0.02, -4.1, 0.66], ["Mo", -3.54, 2.08, 0.66], ["Mo", 3.57, 2.07, 0.66], ["Te", -1.75, -3.06, 2.45], ["Te", -3.53, 0.02, 2.44], ["Te", 1.79, -3.06, 2.45]], "-1": [["Mo", -1.58, -0.91, 0.82], ["Mo", 1.61, -0.91, 0.82], ["Mo", 0.02, 1.85, 0.83], ["Te", 0.01, 0.01, 2.86], ["Te", -1.73, -2.99, -0.99], ["Te", -3.45, 0.0, -0.99], ["Te", -1.7, 3.02, -0.99], ["Te", 1.76, -2.99, -0.99], ["Te", 1.73, 3.02, -0.98], ["Te", 3.48, 0.0, -0.98], ["Mo", 0.02, -4.09, 0.77], ["Mo", -3.53, 2.07, 0.77], ["Mo", 3.57, 2.07, 0.77], ["Te", -1.76, -3.05, 2.55], ["Te", -3.52, 0.01, 2.55], ["Te", 1.79, -3.04, 2.55]]}}}, "notes": {"on all the methods": ["Charges from 0 to −2 were calculated, in a supercell of 54 atoms whose images lie 10.6 Å apart. There, at one mean-value k-point, away from Γ, VASP relaxed 18 defect structures with PBEsol, and then, with r²SCAN+rVV10, the best at each charge that the defect held. A relaxation stops, often at its first step in the second functional, once it is predicted to gain under 4 meV more in the first or 8 meV in the second (16 after its first step), and that gain is counted. One that runs out of steps may have up to 50 meV left. The size correction (after Kumagai and Oba) uses a static permittivity of 9 to 20 by axis. That correction takes the crystal as uniform, and served for the search's comparisons of sites, structures and spins in PBEsol and r²SCAN+rVV10, and for relaxation energies. For the formation energies and levels it was then replaced, in each functional and supercell, by a like correction for a Gaussian charge in a stack of dielectric slabs, one for each layer, with 0.5 Å of vacuum between them and the same overall permittivities. That includes a dipole across the nearest gap between layers, whose size was matched to the far atoms' potentials. None of the tests against measurements used the slabs. Of the structures in PBEsol, 8 began from random distortions, at charges of 0 and −1. Where PBEsol left other forms near the best there, the lowest few were relaxed in r²SCAN+rVV10 too. That stage found no clearly lower state that is counted.", "Each layer's mean position in its plane was held, since in a supercell one defect can make whole layers slide, as it couldn't in a large crystal. No run was made at a positive charge, since the search stops where PBEsol shows no level of the defect's own for more holes, so such a state isn't ruled out.", "Only the nearest neighbours are listed, so longer bonds may be left out.", "Every value leaves out spin–orbit coupling, which in r²SCAN+rVV10 hardly changes the host's gap.", "The host was relaxed with its symmetry kept. On a coarser k-mesh that both codes took, VASP's gap with the supercell's PAW files differs from our DFT code's in HSE06 by −0.004 eV (−0.3%), and in DD-RSH-CAM by +0.008 eV (+0.7%).", "DD-RSH-CAM's share of exact exchange comes from the electronic permittivity in r²SCAN, and wasn't made self-consistent. Fitted to the screening in the random-phase approximation on r²SCAN's bands, its inverse range is 1.32 Å⁻¹.", "The search can still miss a lower structure. In 91 settled defects of a random sample, twelve further random starting structures at each charge that they held lowered the least energy at some Fermi level by over 0.1 eV in 11, in r²SCAN's first supercell. The median of those falls was 0.4 eV (17% of the gap), and the largest 1.9 eV. Counting unstable charges too, 27 of 424 states fell by over 0.1 eV. This record's values include no such further random structures.", "To scale any error here, 0.1 eV is 8.4% of this crystal's gap in HSE06. The tests and other runs of ours that the methods' notes cite mostly used earlier builds of the programs."], "on r²SCAN+rVV10": ["Aligned by the mean electrostatic potential, HSE06's valence-band top lies 0.25 eV below r²SCAN+rVV10's, and its conduction-band bottom 0.08 eV above r²SCAN+rVV10's, whose gap is 0.86 eV with the supercell's settings. Unless it is said below, a deep level stays put while those edges move, so its depth changes by that edge's shift.", "With r²SCAN+rVV10, VASP also relaxed the states that are stable or nearly so in a larger supercell, of 114 atoms whose images lie 15.4 Å apart, and corrected them likewise. That changed their energies by +0.01 eV at 0 and +0.01 eV at −1. In that cell they and the perfect crystal were last relaxed with four k-points in place of one, which by itself changed their energies by up to 0.01 eV, except that a state with a trapped or a widely spread carrier kept one, and takes that change from a state without it. The results include those changes, while the structures and the relaxation that follows a capture are the first cell's. Any other charge takes the change of the nearest one that was repeated. Counting from the valence-band top, the first cell alone gave (0/−1) at 0.96 eV.", "At a charge of −1 the electron has a wide orbital made of the band's own states, so that electron's energy is counted from the conduction-band bottom, and moves with it from r²SCAN to HSE06.", "At a charge of −1, with one unpaired electron and 52% of the atoms' spin on two Mo, it has 3 Mo at 2.00 to 2.03 Å, where Te had 3 Mo at 2.72 Å, and lies 1.0 Å off the site. At a charge of 0, it has 3 Mo at 2.01 to 2.04 Å, where Te had 3 Mo at 2.72 Å, and lies 1.1 Å off the site.", "The following capture's numbers are only for information, and aren't settled, since a carrier has a wide orbital, which so small a cell confines. At a charge of −1 the defect can capture a hole from the valence-band top, which frees 0.96 eV. The atoms then move, by 1.4 amu^½ Å in mass-weighted distance, and give 0.07 eV to phonons, so the emission peaks at 0.89 eV. They relax too little within the cell for the phonons' energy to be told from noise, but by a classical estimate the band is 0.14 eV wide at half its height at 300 K. As it came, that energy is 24 meV, for a Huang–Rhys factor of 2.7, which is only for information. The two states' parabolas cross 3.0 eV up, which is the classical barrier to capture without light. Any error in HSE06's gap passes into these energies.", "The chemical potentials rest on energies at 0 K in r²SCAN+rVV10, by our DFT code, of the elements, the host and any competing phases, each relaxed within its symmetry and searched for lower magnetic states in small cells. Those phases were picked from lists of known and predicted crystals by earlier calculations and learned potentials' estimates, so one may have been missed. Unmeasured cells that seem to be only the host with a little of the guest weren't counted."], "on HSE06": ["Our DFT code then relaxed the perfect cell and two of the defect's structures in HSE06, on the same lattice but without dispersion forces. The perfect cell's atoms moved by up to 0.02 Å, which gained 0.15 eV, and the defect's structures were given the same moves beforehand. The valence-band top and the gap of 1.21 eV are HSE06's by our DFT code for the crystal's own cell, whose atoms were relaxed likewise, but on a k-mesh and with its symmetry kept. That widened the gap by 0.02 eV.", "At each structure's end our DFT code searched for a lower electronic state, with the net spin free. The atoms were held in that search, so it can miss a state that is lower only once they have moved. For the states that count it found none more than 0.03 eV lower.", "With r²SCAN+rVV10, VASP also relaxed the states that are stable or nearly so in a larger supercell, of 114 atoms whose images lie 15.4 Å apart, and corrected them likewise. That changed their energies by +0.01 eV at 0 and +0.01 eV at −1. In that cell they and the perfect crystal were last relaxed with four k-points in place of one, which by itself changed their energies by up to 0.01 eV, except that a state with a trapped or a widely spread carrier kept one, and takes that change from a state without it. HSE06 wasn't run in that cell, and its energies at those charges are given the same changes. Any other charge takes the change of the nearest one that was repeated.", "As the Fermi level rises through the gap, the defect's charge goes from 0 to −1. (0/−1) lies 0.75 eV above the valence-band top and 0.46 eV below the conduction-band bottom. No positive state was found to be stable in the gap.", "Counting from the valence-band top, the study from r²SCAN+rVV10's energies, in HSE06's gap of 1.19 eV on r²SCAN's structure, has (0/−1) at 0.96 eV.", "At a charge of −1, with one unpaired electron and 45% of the atoms' spin on two Mo, it has 3 Mo at 1.99 to 2.02 Å, where Te had 3 Mo at 2.71 Å, and lies 1.0 Å off the site. At a charge of 0, it has 3 Mo at 2.00 to 2.03 Å, where Te had 3 Mo at 2.71 Å, and lies 1.1 Å off the site.", "The defect's own relaxation in HSE06 gained 0.00 eV at 0 and 0.01 eV at −1.", "The following capture's numbers are only for information, and aren't settled, since a carrier has a wide orbital, which so small a cell confines. At a charge of −1 the defect can capture a hole from the valence-band top, which frees 0.75 eV. The atoms then move, by 1.5 amu^½ Å in mass-weighted distance, and give 0.08 eV to phonons, so the emission peaks at 0.67 eV. They relax too little within the cell for the phonons' energy to be told from noise, but by a classical estimate the band is 0.15 eV wide at half its height at 300 K. As it came, that energy is 25 meV, for a Huang–Rhys factor of 3.2, which is only for information. The two states' parabolas cross 1.4 eV up, which is the classical barrier to capture without light. Any error in HSE06's gap passes into these energies."], "on DD-RSH-CAM": ["Our DFT code then relaxed the perfect cell and two of the defect's structures in DD-RSH-CAM, on the same lattice but without dispersion forces. The perfect cell's atoms moved by up to 0.02 Å, which gained 0.10 eV, and the defect's structures were given the same moves beforehand. The valence-band top and the gap of 1.14 eV are DD-RSH-CAM's by our DFT code for the crystal's own cell, whose atoms were relaxed likewise, but on a k-mesh and with its symmetry kept. That widened the gap by 0.01 eV. DD-RSH-CAM's share of exact exchange falls from 100% at short range to 6% at long range, which is the inverse of the crystal's electronic permittivity, and is half way between at 0.4 Å. Where a band edge is made of d levels whose shell isn't full, DD-RSH-CAM's gap can be far too wide: by 1 to 3 eV in the monoxides from MnO to NiO (Liu et al., 2020, J. Phys.: Condens. Matter 32, 015502). In our tests it is 0.7 eV too wide in TiO₂, whose shell is empty, and in LiCoO₂, whose cobalt has no moment, it is 6.5 eV where HSE06 gives 4.2.", "At each structure's end our DFT code searched for a lower electronic state, with the net spin free. The atoms were held in that search, so it can miss a state that is lower only once they have moved. For the states that count it found none more than 0.03 eV lower.", "With r²SCAN+rVV10, VASP also relaxed the states that are stable or nearly so in a larger supercell, of 114 atoms whose images lie 15.4 Å apart, and corrected them likewise. That changed their energies by +0.01 eV at 0 and +0.01 eV at −1. In that cell they and the perfect crystal were last relaxed with four k-points in place of one, which by itself changed their energies by up to 0.01 eV, except that a state with a trapped or a widely spread carrier kept one, and takes that change from a state without it. DD-RSH-CAM wasn't run in that cell, and its energies at those charges are given the same changes. Any other charge takes the change of the nearest one that was repeated.", "As the Fermi level rises through the gap, the defect's charge goes from 0 to −1. (0/−1) lies 0.73 eV above the valence-band top and 0.41 eV below the conduction-band bottom. No positive state was found to be stable in the gap.", "Counting from the valence-band top, the study from r²SCAN+rVV10's energies, in HSE06's gap of 1.2 eV, has (0/−1) at 0.96 eV. That puts (0/−1) 0.23 eV below HSE06's conduction-band bottom.", "At a charge of −1, with one unpaired electron and 45% of the atoms' spin on two Mo, it has 3 Mo at 1.99 to 2.02 Å, where Te had 3 Mo at 2.71 Å, and lies 1.0 Å off the site. At a charge of 0, it has 3 Mo at 2.00 to 2.03 Å, where Te had 3 Mo at 2.71 Å, and lies 1.1 Å off the site.", "The defect's own relaxation in DD-RSH-CAM gained 0.00 eV at 0 and 0.01 eV at −1.", "The following capture's numbers are only for information, and aren't settled, since a carrier has a wide orbital, which so small a cell confines. At a charge of −1 the defect can capture a hole from the valence-band top, which frees 0.73 eV. The atoms then move, by 1.5 amu^½ Å in mass-weighted distance, and give 0.08 eV to phonons, so the emission peaks at 0.65 eV. They relax too little within the cell for the phonons' energy to be told from noise, but by a classical estimate the band is 0.15 eV wide at half its height at 300 K. As it came, that energy is 27 meV, for a Huang–Rhys factor of 3.0, which is only for information. The two states' parabolas cross 1.3 eV up, which is the classical barrier to capture without light. Any error in DD-RSH-CAM's gap passes into these energies."]}, "run_times": ["HSE06 single point, with a search for lower states, in our DFT code, 2 runs (54 atoms): 527 to 1,446 s each on 8 vCPUs (Intel Xeon).", "HSE06 relaxation, with a search for lower states, in our DFT code, 3 runs (54 atoms): 668 to 1,350 s each on 8 vCPUs (AMD EPYC, Intel Xeon).", "HSE06 band edges of the host in our DFT code, 2 runs (6 atoms): 13 to 50 s each on 16 vCPUs (Intel Xeon).", "HSE06 relaxation of the host's own cell in our DFT code (6 atoms): 12 s on 8 vCPUs (AMD EPYC).", "DD-RSH-CAM single point, with a search for lower states, in our DFT code, 2 runs (54 atoms): 214 to 1,858 s each on 8 vCPUs (AMD EPYC, Intel Xeon).", "DD-RSH-CAM relaxation, with a search for lower states, in our DFT code, 3 runs (54 atoms): 941 to 4,839 s each on 8 vCPUs (Intel Xeon).", "DD-RSH-CAM band edges of the host in our DFT code, 2 runs (6 atoms): 21 to 59 s each on 16 vCPUs (Intel Xeon).", "DD-RSH-CAM relaxation of the host's own cell in our DFT code (6 atoms): 12 s on 8 vCPUs (AMD EPYC).", "HSE06 single point of a reference in our DFT code, 2 runs (3 to 4 atoms): 16 to 32 s each on 8 vCPUs (AMD EPYC).", "r²SCAN+rVV10 single point, with a search for lower states, in our DFT code, 3 runs (54 atoms): 156 to 190 s each on 8 vCPUs (AMD EPYC, Intel Xeon).", "r²SCAN+rVV10 single point of a reference in our DFT code, 2 runs (3 to 4 atoms): 10 to 18 s each on 8 vCPUs (Intel Xeon)."]}